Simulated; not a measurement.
{"formula": "YMgPd", "space_group": "P-62m", "property": "plasma frequency and Fermi velocity", "method": {"name": "r²SCAN", "program": "The DFT code and BoltzTraP2 26.3.1", "known_error": "In our tests on 28 metals, its plasma frequencies missed the measured ones by 13% in the median and were mostly too high, most of all in the magnets Fe and FeSn, at 1.7 and 2.6 times the measured."}, "notes": ["BoltzTraP2 interpolated the bands from 612 irreducible k-points. The sums over the Fermi surface are at 300 K, without spin–orbit coupling. The plasma frequency is Drude's, unscreened. All electrons are taken to have one mean free path λ, which isn't calculated. Correlations that make electrons heavier are left out."], "structure": {"cell": {"a": 7.452, "c": 4.053}, "sites": [["Y", "3f", 0.4122, 0, 0], ["Mg", "3g", 0.7564, 0, 0.5], ["Pd", "1a", 0, 0, 0], ["Pd", "2d", "1/3", "2/3", 0.5]], "relaxed_in": "r²SCAN", "starting_structure": "a calculated one from the Materials Project"}, "values": {"plasma_frequency_eV": 3.31, "rms_fermi_velocity_1e5_m_per_s": 3.21, "resistivity_times_mean_free_path_1e-16_ohm_m2": 16.9, "lowest_plasma_frequency_eV": 2.72, "highest_plasma_frequency_eV": 4.24, "resistivity_times_mean_free_path_along_best_axis_1e-16_ohm_m2": 10.1, "resistivity_times_mean_free_path_along_worst_axis_1e-16_ohm_m2": 25.4}, "ground_state": {"method": "r²SCAN", "program": "dft", "energy_above_hull_meV_per_atom": 0, "magnetic_order": "none"}, "notes_on_the_results": {"notes": ["The plasma frequency is 2.72 eV in the ab plane and 4.24 along c, with a root mean square of 3.31.", "The resistivity times λ is 25.4 × 10⁻¹⁶ Ω m² in the ab plane and 10.1 along c, with a harmonic mean of 16.9."]}, "run_times": {"this_property": ["r²SCAN single point with band energies, 2 runs (9 atoms, 270 k-points): 30 s (bands at 56 k-points) and 39 s (bands at 108 k-points) on 4 vCPUs (AMD EPYC).", "r²SCAN single point with band energies, 5 runs (9 atoms, 270 k-points): from 18 s (bands at 320 k-points) to 35 s (bands at 612 k-points) on 16 vCPUs, summing to 2.0 min.", "BoltzTraP2, band interpolation and Boltzmann transport, 4 runs (9 atoms, 7 bands): from 5 s (56 irreducible k-points) to 8 s (612 irreducible k-points) on 4 vCPUs (AMD EPYC), summing to 23 s.", "Together these used 38 vCPU-minutes."]}}